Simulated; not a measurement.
{"formula": "Ba2MgSe3", "space_group": "Pnma", "property": "electronic permittivity and Born charges", "method": {"name": "HSE06 perturbation theory, with the ions held, on the structure from r²SCAN+rVV10", "program": "dft", "known_error": "In our tests of HSE06 on 19 crystals without moments, the electronic permittivity was typically 2% from the measured one, and at worst 35% too low."}, "notes": ["The indices and the reflectance, at normal incidence, hold well below the gap and above the vibrations, and the polarisability is by Clausius and Mossotti's relation. A single permittivity is a mean over directions, and the single index and the reflectance follow from the mean electronic permittivity. The principal indices are listed lowest first, and the birefringence is their spread.", "Tensors have x along a and y in the plane of a and b, and a Born tensor is that of the atom at its site's listed position, with a row for each direction of the field. An element's sites are numbered in the structure's order.", "The structure's stability wasn't tested in HSE06.", "The remaining notes are on the crystal's structure and ground state.", "The gap in r²SCAN+rVV10 is typically 20 to 30% too narrow, by our tests."], "caution": "Some of these results are doubtful; see the notes after them.", "values": {"electronic_permittivity": 4.95, "refractive_index": 2.22, "principal_refractive_indices": [2.219, 2.225, 2.228], "birefringence": 0.009, "reflectance_below_the_gap": 0.144, "electronic_polarisability_Å3_per_formula_unit": 24.9, "electronic_permittivity_tensor": [[4.95, 0, 0], [0, 4.93, 0], [0, 0, 4.97]], "born_charges_e": [{"site": "Ba1", "mean": 2.54, "tensor": [[2.5, 0, -0.25], [0, 2.81, 0], [-0.31, 0, 2.3]]}, {"site": "Ba2", "mean": 2.63, "tensor": [[2.74, 0, 0.01], [0, 2.29, 0], [-0.1, 0, 2.84]]}, {"site": "Mg", "mean": 1.88, "tensor": [[1.75, 0, -0.01], [0, 2.07, 0], [0, 0, 1.81]]}, {"site": "Se1", "mean": -2.32, "tensor": [[-2.19, 0, -0.09], [0, -2.71, 0], [-0.15, 0, -2.05]]}, {"site": "Se2", "mean": -2.39, "tensor": [[-2.36, 0, 0.05], [0, -2.27, 0], [-0.02, 0, -2.54]]}, {"site": "Se3", "mean": -2.33, "tensor": [[-2.45, 0, 0.03], [0, -2.19, 0], [-0.01, 0, -2.36]]}]}, "structure": {"cell": {"a": 9.201, "b": 4.477, "c": 17.824}, "sites": [["Ba", "4c", 0.08, 0.25, 0.2137], ["Ba", "4c", 0.2363, 0.25, 0.9563], ["Mg", "4c", 0.1247, 0.25, 0.6319], ["Se", "4c", 0.0066, 0.25, 0.4018], ["Se", "4c", 0.1822, 0.25, 0.7728], ["Se", "4c", 0.3762, 0.25, 0.5723]], "relaxed_in": "r²SCAN+rVV10", "starting_structure": "a calculated one from the Alexandria database"}, "ground_state": {"method": "r²SCAN+rVV10", "program": "dft", "energy_above_hull_meV_per_atom": 0, "magnetic_order": "none"}, "notes_on_the_results": {"notes": ["Those differ slightly, which adds to the error of any difference between the runs, and can by itself fail a check.", "The field's k-mesh was a little too coarse. So HSE06's response is corrected by two thirds of the change that r²SCAN shows from that mesh to a converged one, since HSE06's electronic permittivity changed by about that share in our tests. Uncorrected, the mean electronic permittivity is 4.89."]}, "run_times": {"this_property": ["HSE06 single point (24 atoms, 8 k-points): 24 s on 16 vCPUs (AMD EPYC).", "HSE06 DFPT permittivity and Born charges with their ground state (24 atoms, 8 k-points): 38 min on 32 vCPUs (Intel Xeon).", "r²SCAN DFPT permittivity and Born charges with their ground state (24 atoms, 8 k-points): 1.8 min on 16 vCPUs (AMD EPYC).", "r²SCAN DFPT permittivity and Born charges with their ground state (24 atoms, 30 k-points, further k-points of its own for the field's response): 92 s on 16 vCPUs (Intel Xeon).", "Together these used 21 vCPU-hours."]}}